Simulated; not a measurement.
{"series": "recombinative desorption, as the face changes (reaction: Cl* + H* → HCl(g); crystal: InN; cover of the other sites: none; at two bonded surface atoms (In–Cl and N–H))", "what_changes": "the face", "about": "These values are gathered from the members' own records, and the series may have further members that aren't given here. A pair of members is compared in the methods that have both. The methods disagree on it if two put it in opposite orders, each by more than any stated margin, and it's otherwise too close to tell if one is within that margin. Signs are counted likewise. A percentage is null where the mean size is within the margin. Agreement between methods doesn't show that they're right.", "quantities": [{"quantity": "the largest rise on the whole way from the reactants to the products, any desorption included, in eV", "methods_and_checks": ["Plane-wave PAW DFT on slabs in the DFT code, with no zero-point terms. A learned potential proposed the structures, r²SCAN+rVV10 converged them, and any other method is a single point on those. This sort of step missed our check against measurements. Against 6 measured barriers to the desorption of H₂ from Si, Ge and diamond, and of HCl and HBr from Ge, with zero-point terms added and the lowest of our mechanisms for each, r²SCAN+rVV10 was off by 0.33 eV on average (15% of their mean size), and too high in 4. On the same structures the error was 0.34 eV (15%) in HSE06-D3(BJ), 0.43 eV (19%) in rev-vdW-DF2, 0.49 eV (21%) in RPBE. Of 8 differences over 0.3 eV between those cases, r²SCAN+rVV10 had the right sign in 8, and was off by 0.63 eV (39%) on average. Most of the references rest on desorption peaks with an assumed prefactor, and are uncertain by about 15%. The largest misses, on diamond, are each for one mechanism. RPBE has no dispersion term, so can put a state that dispersion binds, as it does a large adsorbed molecule, far too high. The methods' agreement is therefore also counted without it."], "members": [{"member": "(10-10)", "note": "No saddle was found.", "r²SCAN+rVV10": 3.28, "HSE06-D3(BJ)": 3.4, "rev-vdW-DF2": 2.96, "RPBE": 2.67}, {"member": "(11-20)", "note": "No saddle was found.", "r²SCAN+rVV10": 2.7, "HSE06-D3(BJ)": 2.79, "rev-vdW-DF2": 2.41, "RPBE": 2.07, "ωB97M-V": 2.81}], "agreement": {"margin": 0.03, "all methods but RPBE": {"on_each_member's_sign": {"agree": 2, "disagree": 0}, "on_each_pair's_order": {"agree": 1, "disagree": 0}}, "all methods": {"on_each_member's_sign": {"agree": 2, "disagree": 0}, "on_each_pair's_order": {"agree": 1, "disagree": 0}}, "HSE06-D3(BJ) against r²SCAN+rVV10": {"on_each_member's_sign": {"agree": 2, "disagree": 0}, "on_each_pair's_order": {"agree": 1, "disagree": 0}, "mean_difference": 0.105, "mean_absolute_difference_as_percent_of_the_mean_size": 3.5, "mean_absolute_difference_in_changes_between_members_as_percent_of_their_mean_size": 5.2}, "rev-vdW-DF2 against r²SCAN+rVV10": {"on_each_member's_sign": {"agree": 2, "disagree": 0}, "on_each_pair's_order": {"agree": 1, "disagree": 0}, "mean_difference": -0.305, "mean_absolute_difference_as_percent_of_the_mean_size": 10.2, "mean_absolute_difference_in_changes_between_members_as_percent_of_their_mean_size": 5.2}, "RPBE against r²SCAN+rVV10": {"on_each_member's_sign": {"agree": 2, "disagree": 0}, "on_each_pair's_order": {"agree": 1, "disagree": 0}, "mean_difference": -0.62, "mean_absolute_difference_as_percent_of_the_mean_size": 20.7, "mean_absolute_difference_in_changes_between_members_as_percent_of_their_mean_size": 3.4}}}, {"quantity": "the reaction energy, in eV", "methods_and_checks": ["Plane-wave PAW DFT on slabs in the DFT code, with no zero-point terms. A learned potential proposed the structures, r²SCAN+rVV10 converged them, and any other method is a single point on those. This sort of step missed our check against measurements. Against 6 measured barriers to the desorption of H₂ from Si, Ge and diamond, and of HCl and HBr from Ge, with zero-point terms added and the lowest of our mechanisms for each, r²SCAN+rVV10 was off by 0.33 eV on average (15% of their mean size), and too high in 4. On the same structures the error was 0.34 eV (15%) in HSE06-D3(BJ), 0.43 eV (19%) in rev-vdW-DF2, 0.49 eV (21%) in RPBE. Of 8 differences over 0.3 eV between those cases, r²SCAN+rVV10 had the right sign in 8, and was off by 0.63 eV (39%) on average. Most of the references rest on desorption peaks with an assumed prefactor, and are uncertain by about 15%. The largest misses, on diamond, are each for one mechanism. RPBE has no dispersion term, so can put a state that dispersion binds, as it does a large adsorbed molecule, far too high. The methods' agreement is therefore also counted without it."], "members": [{"member": "(10-10)", "r²SCAN+rVV10": 3.28, "HSE06-D3(BJ)": 3.4, "rev-vdW-DF2": 2.96, "RPBE": 2.67}, {"member": "(11-20)", "r²SCAN+rVV10": 2.7, "HSE06-D3(BJ)": 2.79, "rev-vdW-DF2": 2.41, "RPBE": 2.07, "ωB97M-V": 2.81}], "agreement": {"margin": 0.03, "all methods but RPBE": {"on_each_member's_sign": {"agree": 2, "disagree": 0}, "on_each_pair's_order": {"agree": 1, "disagree": 0}}, "all methods": {"on_each_member's_sign": {"agree": 2, "disagree": 0}, "on_each_pair's_order": {"agree": 1, "disagree": 0}}, "HSE06-D3(BJ) against r²SCAN+rVV10": {"on_each_member's_sign": {"agree": 2, "disagree": 0}, "on_each_pair's_order": {"agree": 1, "disagree": 0}, "mean_difference": 0.105, "mean_absolute_difference_as_percent_of_the_mean_size": 3.5, "mean_absolute_difference_in_changes_between_members_as_percent_of_their_mean_size": 5.2}, "rev-vdW-DF2 against r²SCAN+rVV10": {"on_each_member's_sign": {"agree": 2, "disagree": 0}, "on_each_pair's_order": {"agree": 1, "disagree": 0}, "mean_difference": -0.305, "mean_absolute_difference_as_percent_of_the_mean_size": 10.2, "mean_absolute_difference_in_changes_between_members_as_percent_of_their_mean_size": 5.2}, "RPBE against r²SCAN+rVV10": {"on_each_member's_sign": {"agree": 2, "disagree": 0}, "on_each_pair's_order": {"agree": 1, "disagree": 0}, "mean_difference": -0.62, "mean_absolute_difference_as_percent_of_the_mean_size": 20.7, "mean_absolute_difference_in_changes_between_members_as_percent_of_their_mean_size": 3.4}}}]}